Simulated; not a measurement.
{"formula": "YSc3O6", "space_group": "P2_1/m", "property": "point defect", "of": {"defect": "interstitial H"}, "method": {"name": "r²SCAN supercell at one k-point, searched from several starting structures in PBEsol, corrected for its size, and set against HSE06's band edges", "program": "VASP 6.6.1, with our DFT code for the band edges and the permittivity, and pydefect 0.10.1 for the correction", "known_error": "Hydrogen's levels were 0.07 eV from measured ones on average in eight semiconductors, though in wide gaps it came out deep where a shallow state is also seen; formation energies were 0.5 eV off for Schottky and Frenkel pairs, nearly all in halides, and a like calculation of neutral oxygen vacancies was 0.8 eV off."}, "notes": ["Charges from +1 to −1 were calculated, in a supercell of 80 atoms whose images lie 10.2 Å apart. There, at one mean-value k-point, away from Γ, VASP relaxed eleven defect structures with PBEsol, and then, with r²SCAN, the best at each charge that the defect held. A relaxation stops, often at its first step in the second functional, once it is predicted to gain under 4 meV more in the first or 8 meV in the second, and that gain is counted. One that runs out of steps may have up to 50 meV left. The size correction (after Kumagai and Oba) uses a static permittivity of 18 to 22 by axis.", "Only its likeliest places were calculated, so a lower one may have been missed. Only the nearest neighbours are listed, so longer bonds may be left out. HSE06 often makes so wide a gap too narrow, by a few tenths of an eV or, in the widest, by over 2 eV, so levels may lie further from one edge or both than is given, and one just inside the true gap may be missed. The edges' error also passes into the formation energies of charged states, and of those with a shallow or localised carrier.", "The remaining notes are on the crystal's structure and ground state.", "The gap in r²SCAN is typically 20 to 30% too narrow, by our tests."], "values": {"host_band_gap_eV": 4.27, "stable_charges": [1, -1], "transition_levels": [{"charges": "+1/-1", "above_valence_band_eV": 3.48, "below_conduction_band_eV": 0.79}], "formation_energy_with_fermi_level_at_valence_band_top_eV": {"+1": -1.53, "-1": 5.42}, "formation_energy_with_fermi_level_in_mid_gap_eV": 0.61, "growth_for_these_energies": {"favours_the_defect": "most", "chemical_potentials_from_elements_at_0_K_eV": {"H": -0.71}, "in_equilibrium_with": ["H₂ gas at 1000 K and 1 bar"]}}, "structure": {"cell": {"a": 8.65, "b": 3.183, "c": 8.791, "beta": 108.04}, "sites": [["Y", "2e", 0.0567, 0.25, 0.1948], ["Sc", "2e", 0.1676, 0.25, 0.5907], ["Sc", "2e", 0.4519, 0.25, 0.3308], ["Sc", "2e", 0.677, 0.25, 0.0091], ["O", "2e", 0.1179, 0.25, 0.9559], ["O", "2e", 0.3975, 0.25, 0.5584], ["O", "2e", 0.465, 0.25, 0.102], ["O", "2e", 0.7219, 0.25, 0.7703], ["O", "2e", 0.7949, 0.25, 0.2573], ["O", "2e", 0.9243, 0.25, 0.5924]], "relaxed_in": "r²SCAN", "starting_structure": "a calculated one from the Alexandria database"}, "ground_state": {"method": "r²SCAN", "program": "our DFT code", "energy_above_hull_meV_per_atom": 42, "magnetic_order": "none"}, "notes_on_the_results": {"notes": ["Aligned by the mean electrostatic potential, HSE06's valence-band top lies 0.70 eV below r²SCAN's, and its conduction-band bottom 0.37 eV above r²SCAN's, whose gap is 3.20 eV with the supercell's settings. Unless it is said below, a deep level stays put while those edges move, so its depth changes by that edge's shift.", "The level (+1/−1) takes more than one electron at once (negative U), and there the charge 0 lies 0.76 eV higher by a hydrogen-like estimate.", "At a charge of +1, it has 1 O at 1.11 Å. At a charge of −1, it has 3 Sc at 1.96 to 1.99 Å and 5 O at 2.19 to 2.33 Å.", "H₂ is taken as no richer than at 1000 K and 1 bar, and all else is at 0 K. Steam and hydrogen's other gaseous compounds are counted only as solids at 0 K, so in a crystal that hydrogen reduces easily the true formation energy is higher. With the Fermi level less than 1.53 eV above the valence-band top its energy is below zero, so it would form until it had pushed the Fermi level back."]}, "run_times": {"this_property": ["Our DFT code, r²SCAN single point (20 atoms, 48 k-points): 11 s on 4 vCPUs (Intel Xeon 6975P-C).", "Our DFT code, HSE06 single point (20 atoms, 30 k-points): 38 s on 16 vCPUs (Intel Xeon).", "Our DFT code, r²SCAN single point with band energies (20 atoms, 84 k-points, bands at 4 k-points): 5 s on 16 vCPUs (AMD EPYC).", "Our DFT code, r²SCAN DFPT Γ-point phonons, permittivity and Born charges with their ground state (20 atoms, 48 k-points, further k-points of its own for the field's response): 5 s on one H100 GPU.", "pydefect, finite-size charge corrections, 13 runs: 2 to 4 s each on 4 vCPUs, summing to 32 s.", "Its runs, timed or not, include those on the perfect crystal, and any on an element, but not those behind its hull of competing phases."]}}